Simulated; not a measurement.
{"material": "amorphous Ga₀.₈Zr₀.₂O₁.₆ on GaN", "family": "amorphous insulators on GaN and silicon carbide", "design": {"channel": "GaN", "host": "Ga", "guest": "Zr", "share": 0.2, "nitrogen": 0}, "what": "one periodic stack of amorphous Ga₀.₈Zr₀.₂O₁.₆ and GaN(0001), with two interfaces", "formula": "Ga156Zr9H18N120O81", "method": "Quenched from the melt with the learned potential PET-MAD, and partly relaxed in r²SCAN with the channel's inner planes held. The barriers use this stack's line-up, HSE06 edges for the channel, and dielectric-dependent PBE0 edges for the vibrating glass. The channel is two mirrored halves, whose backs are capped with hydrogen and face each other across a gap.", "check_against_measurements": {"summary": "Barriers for holes were compared with 18 photoemission values from three groups, mostly of simple oxides on GaN. A change of insulator within one group's values was 0.63 eV off, against 1.03 eV for predicting no change, but among the metal oxides alone it was hardly better than predicting no change. Barriers for electrons failed the same check (1.6 eV off, no better than no change), and oxynitrides, the interface's own dipole and the other properties are unchecked.", "properties": {"barrier for holes": {"bar": "missed, with an error in a change of 0.63 eV, where 0.5 was allowed and predicting no change gives 1.03", "least_change_taken_as_resolved": "0.65 eV"}}, "failed": {"barrier for electrons": "an error in a change of 1.63 eV, against a bar of 0.50 and 1.60 for predicting no change"}}, "known_limit": "Against 12 measured cases on GaN and SiC, ten of this method's conduction edges were within about 0.8 eV, as often high as low. MgO's was about 3 eV too low, and that of an oxide of Al and Ti 1.5 eV too high. So a change in the barrier for electrons between insulators was no better than predicting none.", "caveats": ["By our own rule, a cell is partly crystallised if its cations' strongest Bragg peak is over half a perfect crystal's. Glassy ones have 0.15 to 0.4 of it, and some lie between.", "The hybrid's gaps of these glasses can miss those of real films by about 2 eV either way. Silica's is 9.9 eV against a measured 8.9 (Afanas'ev and Stesmans, 2000), and MgO's barriers on GaN are 2.3 eV for holes and 0.1 for electrons, against a measured 1.2 and 2.8 (Supardan and colleagues, 2019)."], "against_photoemission": "This very pair wasn't compared. In the check's Ga₂O₃ on GaN, the insulator's conduction edge over the channel's valence edge is 0.38 eV below one group's measured value, and the barrier for holes is within 0.1 eV of one group's measured value. This design may miss by another amount.", "quench_ps": 13.8, "partly_crystallised": false, "strongest_bragg_peak_of_the_cations": 0.375, "barriers_ev": {"electrons": 0.577, "holes": 1.393}, "r2scan_gap_at_one_k_point_ev": 2.011, "largest_force_left_ev_angstrom": 0.115, "structure_from_learned_potential": {"lattice_angstrom": [[9.567, 5.524, 0.0], [-9.567, 5.524, 0.0], [0.0, 0.0, 46.218]], "sites_fractional": [["Ga", 0.0005, 0.5017, 0.6084], ["Ga", 0.1683, 0.8336, 0.6066], ["Ga", 0.0022, 0.0008, 0.6073], ["Ga", 0.1676, 0.3324, 0.6058], ["Ga", 0.3301, 0.6635, 0.6067], ["Ga", 0.3314, 0.1623, 0.6096], ["Ga", 0.501, 0.5018, 0.6058], ["Ga", 0.6708, 0.8359, 0.6086], ["Ga", 0.5016, 0.0032, 0.6065], ["Ga", 0.669, 0.3351, 0.6064], ["Ga", 0.8355, 0.6689, 0.6055], ["Ga", 0.8306, 0.1657, 0.6094], ["N", 0.1659, 0.6666, 0.5928], ["N", 0.3333, 0.9999, 0.5929], ["N", 0.1681, 0.1654, 0.5931], ["N", 0.3333, 0.4996, 0.5921], ["N", 0.5011, 0.8326, 0.5949], ["N", 0.4979, 0.3311, 0.5945], ["N", 0.6684, 0.6695, 0.5929], ["N", 0.8355, 0.0022, 0.594], ["N", 0.6691, 0.1681, 0.5927], ["N", 0.8353, 0.5022, 0.5927], ["N", 0.0026, 0.8357, 0.5929], ["N", 0.9983, 0.3325, 0.5947], ["Ga", 0.1662, 0.6665, 0.551], ["Ga", 0.3332, 0.0003, 0.5511], ["Ga", 0.1673, 0.1661, 0.5512], ["Ga", 0.3332, 0.5, 0.5505], ["Ga", 0.5004, 0.8331, 0.5517], ["Ga", 0.4991, 0.3322, 0.5516], ["Ga", 0.667, 0.6675, 0.5509], ["Ga", 0.8337, 0.0006, 0.5516], ["Ga", 0.6676, 0.1669, 0.551], ["Ga", 0.8339, 0.5002, 0.5509], ["Ga", 0.0007, 0.834, 0.5508], ["Ga", 0.9991, 0.333, 0.5518], ["N", 0.0, 0.5, 0.537], ["N", 0.1667, 0.8333, 0.537], ["N", 0.0, 0.0, 0.537], ["N", 0.1667, 0.3333, 0.537], ["N", 0.3333, 0.6667, 0.537], ["N", 0.3333, 0.1667, 0.537], ["N", 0.5, 0.5, 0.537], ["N", 0.6667, 0.8333, 0.537], ["N", 0.5, 0.0, 0.537], ["N", 0.6667, 0.3333, 0.537], ["N", 0.8333, 0.6667, 0.537], ["N", 0.8333, 0.1667, 0.537], ["Ga", 0.0, 0.5, 0.4947], ["Ga", 0.1667, 0.8333, 0.4947], ["Ga", 0.0, 0.0, 0.4947], ["Ga", 0.1667, 0.3333, 0.4947], ["Ga", 0.3333, 0.6667, 0.4947], ["Ga", 0.3333, 0.1667, 0.4947], ["Ga", 0.5, 0.5, 0.4947], ["Ga", 0.6667, 0.8333, 0.4947], ["Ga", 0.5, 0.0, 0.4947], ["Ga", 0.6667, 0.3333, 0.4947], ["Ga", 0.8333, 0.6667, 0.4947], ["Ga", 0.8333, 0.1667, 0.4947], ["N", 0.1667, 0.6667, 0.4808], ["N", 0.3333, 1.0, 0.4808], ["N", 0.1667, 0.1667, 0.4808], ["N", 0.3333, 0.5, 0.4808], ["N", 0.5, 0.8333, 0.4808], ["N", 0.5, 0.3333, 0.4808], ["N", 0.6667, 0.6667, 0.4808], ["N", 0.8333, 1.0, 0.4808], ["N", 0.6667, 0.1667, 0.4808], ["N", 0.8333, 0.5, 0.4808], ["N", 0.0, 0.8333, 0.4808], ["N", 1.0, 0.3333, 0.4808], ["Ga", 0.1667, 0.6667, 0.4385], ["Ga", 0.3333, 1.0, 0.4385], ["Ga", 0.1667, 0.1667, 0.4385], ["Ga", 0.3333, 0.5, 0.4385], ["Ga", 0.5, 0.8333, 0.4385], ["Ga", 0.5, 0.3333, 0.4385], ["Ga", 0.6667, 0.6667, 0.4385], ["Ga", 0.8333, 1.0, 0.4385], ["Ga", 0.6667, 0.1667, 0.4385], ["Ga", 0.8333, 0.5, 0.4385], ["Ga", 0.0, 0.8333, 0.4385], ["Ga", 1.0, 0.3333, 0.4385], ["N", 0.0, 0.5, 0.4246], ["N", 0.1667, 0.8333, 0.4246], ["N", 0.0, 0.0, 0.4246], ["N", 0.1667, 0.3333, 0.4246], ["N", 0.3333, 0.6667, 0.4246], ["N", 0.3333, 0.1667, 0.4246], ["N", 0.5, 0.5, 0.4246], ["N", 0.6667, 0.8333, 0.4246], ["N", 0.5, 0.0, 0.4246], ["N", 0.6667, 0.3333, 0.4246], ["N", 0.8333, 0.6667, 0.4246], ["N", 0.8333, 0.1667, 0.4246], ["Ga", 0.0, 0.5, 0.3823], ["Ga", 0.1667, 0.8333, 0.3823], ["Ga", 0.0, 0.0, 0.3823], ["Ga", 0.1667, 0.3333, 0.3823], ["Ga", 0.3333, 0.6667, 0.3823], ["Ga", 0.3333, 0.1667, 0.3823], ["Ga", 0.5, 0.5, 0.3823], ["Ga", 0.6667, 0.8333, 0.3823], ["Ga", 0.5, 0.0, 0.3823], ["Ga", 0.6667, 0.3333, 0.3823], ["Ga", 0.8333, 0.6667, 0.3823], ["Ga", 0.8333, 0.1667, 0.3823], ["N", 0.1667, 0.6667, 0.3684], ["N", 0.3333, 1.0, 0.3684], ["N", 0.1667, 0.1667, 0.3684], ["N", 0.3333, 0.5, 0.3684], ["N", 0.5, 0.8333, 0.3684], ["N", 0.5, 0.3333, 0.3684], ["N", 0.6667, 0.6667, 0.3684], ["N", 0.8333, 1.0, 0.3684], ["N", 0.6667, 0.1667, 0.3684], ["N", 0.8333, 0.5, 0.3684], ["N", 0.0, 0.8333, 0.3684], ["N", 1.0, 0.3333, 0.3684], ["H", 0.3333, 1.0, 0.3464], ["H", 0.1667, 0.1667, 0.3464], ["H", 0.3333, 0.5, 0.3464], ["H", 0.5, 0.8333, 0.3464], ["H", 0.6667, 0.6667, 0.3464], ["H", 0.6667, 0.1667, 0.3464], ["H", 0.8333, 0.5, 0.3464], ["H", 0.0, 0.8333, 0.3464], ["H", 1.0, 0.3333, 0.3464], ["Ga", 0.0012, 0.4983, 0.0], ["Ga", 0.1682, 0.8342, 0.0013], ["Ga", 0.9977, 0.9928, 0.0002], ["Ga", 0.1672, 0.3318, 0.001], ["Ga", 0.3372, 0.6664, 0.9998], ["Ga", 0.3355, 0.1677, 0.0017], ["Ga", 0.5031, 0.5012, 0.0002], ["Ga", 0.6691, 0.829, 0.0018], ["Ga", 0.5015, 0.0039, 1.0], ["Ga", 0.6718, 0.3348, 0.9988], ["Ga", 0.8388, 0.6654, 0.9989], ["Ga", 0.8305, 0.16, 0.9993], ["N", 0.1695, 0.6658, 0.0133], ["N", 0.3355, 0.0014, 0.0148], ["N", 0.1649, 0.1635, 0.0134], ["N", 0.3348, 0.4992, 0.0145], ["N", 0.5015, 0.8352, 0.0131], ["N", 0.5047, 0.3345, 0.0133], ["N", 0.671, 0.662, 0.0143], ["N", 0.8341, 0.9983, 0.0144], ["N", 0.6691, 0.1677, 0.0137], ["N", 0.8363, 0.4988, 0.0138], ["N", 0.0005, 0.8301, 0.0149], ["N", 0.9981, 0.3284, 0.013], ["Ga", 0.1671, 0.6665, 0.0559], ["Ga", 0.3338, 0.0001, 0.0566], ["Ga", 0.1659, 0.1659, 0.0561], ["Ga", 0.3339, 0.5002, 0.0564], ["Ga", 0.5, 0.8338, 0.0559], ["Ga", 0.5015, 0.334, 0.0559], ["Ga", 0.6677, 0.6656, 0.0563], ["Ga", 0.8339, 0.0003, 0.0563], ["Ga", 0.6672, 0.1672, 0.0559], ["Ga", 0.8336, 0.5001, 0.0559], ["Ga", 0.9995, 0.8325, 0.0564], ["Ga", 0.9993, 0.3324, 0.0558], ["N", 0.0, 0.5, 0.07], ["N", 0.1667, 0.8333, 0.07], ["N", 0.0, 0.0, 0.07], ["N", 0.1667, 0.3333, 0.07], ["N", 0.3333, 0.6667, 0.07], ["N", 0.3333, 0.1667, 0.07], ["N", 0.5, 0.5, 0.07], ["N", 0.6667, 0.8333, 0.07], ["N", 0.5, 0.0, 0.07], ["N", 0.6667, 0.3333, 0.07], ["N", 0.8333, 0.6667, 0.07], ["N", 0.8333, 0.1667, 0.07], ["Ga", 0.0, 0.5, 0.1124], ["Ga", 0.1667, 0.8333, 0.1124], ["Ga", 0.0, 0.0, 0.1124], ["Ga", 0.1667, 0.3333, 0.1124], ["Ga", 0.3333, 0.6667, 0.1124], ["Ga", 0.3333, 0.1667, 0.1124], ["Ga", 0.5, 0.5, 0.1124], ["Ga", 0.6667, 0.8333, 0.1124], ["Ga", 0.5, 0.0, 0.1124], ["Ga", 0.6667, 0.3333, 0.1124], ["Ga", 0.8333, 0.6667, 0.1124], ["Ga", 0.8333, 0.1667, 0.1124], ["N", 0.1667, 0.6667, 0.1262], ["N", 0.3333, 1.0, 0.1262], ["N", 0.1667, 0.1667, 0.1262], ["N", 0.3333, 0.5, 0.1262], ["N", 0.5, 0.8333, 0.1262], ["N", 0.5, 0.3333, 0.1262], ["N", 0.6667, 0.6667, 0.1262], ["N", 0.8333, 1.0, 0.1262], ["N", 0.6667, 0.1667, 0.1262], ["N", 0.8333, 0.5, 0.1262], ["N", 0.0, 0.8333, 0.1262], ["N", 1.0, 0.3333, 0.1262], ["Ga", 0.1667, 0.6667, 0.1686], ["Ga", 0.3333, 1.0, 0.1686], ["Ga", 0.1667, 0.1667, 0.1686], ["Ga", 0.3333, 0.5, 0.1686], ["Ga", 0.5, 0.8333, 0.1686], ["Ga", 0.5, 0.3333, 0.1686], ["Ga", 0.6667, 0.6667, 0.1686], ["Ga", 0.8333, 1.0, 0.1686], ["Ga", 0.6667, 0.1667, 0.1686], ["Ga", 0.8333, 0.5, 0.1686], ["Ga", 0.0, 0.8333, 0.1686], ["Ga", 1.0, 0.3333, 0.1686], ["N", 0.0, 0.5, 0.1824], ["N", 0.1667, 0.8333, 0.1824], ["N", 0.0, 0.0, 0.1824], ["N", 0.1667, 0.3333, 0.1824], ["N", 0.3333, 0.6667, 0.1824], ["N", 0.3333, 0.1667, 0.1824], ["N", 0.5, 0.5, 0.1824], ["N", 0.6667, 0.8333, 0.1824], ["N", 0.5, 0.0, 0.1824], ["N", 0.6667, 0.3333, 0.1824], ["N", 0.8333, 0.6667, 0.1824], ["N", 0.8333, 0.1667, 0.1824], ["Ga", 0.0, 0.5, 0.2248], ["Ga", 0.1667, 0.8333, 0.2248], ["Ga", 0.0, 0.0, 0.2248], ["Ga", 0.1667, 0.3333, 0.2248], ["Ga", 0.3333, 0.6667, 0.2248], ["Ga", 0.3333, 0.1667, 0.2248], ["Ga", 0.5, 0.5, 0.2248], ["Ga", 0.6667, 0.8333, 0.2248], ["Ga", 0.5, 0.0, 0.2248], ["Ga", 0.6667, 0.3333, 0.2248], ["Ga", 0.8333, 0.6667, 0.2248], ["Ga", 0.8333, 0.1667, 0.2248], ["N", 0.1667, 0.6667, 0.2386], ["N", 0.3333, 1.0, 0.2386], ["N", 0.1667, 0.1667, 0.2386], ["N", 0.3333, 0.5, 0.2386], ["N", 0.5, 0.8333, 0.2386], ["N", 0.5, 0.3333, 0.2386], ["N", 0.6667, 0.6667, 0.2386], ["N", 0.8333, 1.0, 0.2386], ["N", 0.6667, 0.1667, 0.2386], ["N", 0.8333, 0.5, 0.2386], ["N", 0.0, 0.8333, 0.2386], ["N", 1.0, 0.3333, 0.2386], ["H", 0.3333, 1.0, 0.2607], ["H", 0.1667, 0.1667, 0.2607], ["H", 0.3333, 0.5, 0.2607], ["H", 0.5, 0.8333, 0.2607], ["H", 0.6667, 0.6667, 0.2607], ["H", 0.6667, 0.1667, 0.2607], ["H", 0.8333, 0.5, 0.2607], ["H", 0.0, 0.8333, 0.2607], ["H", 1.0, 0.3333, 0.2607], ["O", 0.3011, 0.1059, 0.8556], ["Zr", 0.0017, 0.8218, 0.6736], ["O", 0.5456, 0.5819, 0.8034], ["O", 0.2093, 0.9908, 0.915], ["Ga", 0.8361, 0.4907, 0.6696], ["Ga", 0.3348, 0.4824, 0.8867], ["Zr", 0.0171, 0.5342, 0.8182], ["O", 0.7403, 0.7388, 0.852], ["Ga", 0.6667, 0.5325, 0.7244], ["O", 0.507, 0.403, 0.7448], ["O", 0.7832, 0.3319, 0.6944], ["Ga", 0.0749, 0.8218, 0.7834], ["O", 0.6484, 0.4007, 0.7944], ["Zr", 0.5344, 0.9262, 0.8868], ["O", 0.8402, 0.6822, 0.6457], ["O", 0.3114, 0.3223, 0.9062], ["Ga", 0.3464, 0.9944, 0.67], ["Ga", 0.8591, 0.8725, 0.736], ["Ga", 0.9261, 0.0924, 0.8758], ["Ga", 0.6229, 0.7642, 0.8202], ["O", 0.2899, 0.623, 0.6456], ["O", 0.1965, 0.6958, 0.8215], ["O", 0.6694, 0.7982, 0.9632], ["O", 0.3407, 0.1847, 0.961], ["O", 0.9591, 0.3386, 0.7393], ["O", 0.7934, 0.8102, 0.8007], ["O", 0.3302, 0.8186, 0.686], ["O", 0.752, 0.529, 0.8995], ["Ga", 0.5754, 0.0527, 0.7249], ["Ga", 0.2632, 0.1117, 0.8177], ["O", 0.9964, 0.0817, 0.9134], ["O", 0.3212, 0.7761, 0.8758], ["O", 0.5018, 0.0358, 0.6451], ["O", 0.4406, 0.1683, 0.8039], ["O", 0.2474, 0.8724, 0.7663], ["O", 0.5706, 0.8538, 0.9216], ["O", 0.0233, 0.8715, 0.7484], ["Ga", 0.5127, 0.676, 0.9411], ["O", 0.2025, 0.5981, 0.7647], ["O", 0.4937, 0.3945, 0.8499], ["O", 0.4571, 0.7756, 0.8007], ["O", 0.2024, 0.5326, 0.6983], ["Zr", 0.7318, 0.6041, 0.7842], ["O", 0.2022, 0.5219, 0.9055], ["Ga", 0.4861, 0.8113, 0.6987], ["O", 0.013, 0.4899, 0.9598], ["Ga", 0.9152, 0.8999, 0.8326], ["Ga", 0.6981, 0.6559, 0.8879], ["Ga", 0.9904, 0.1882, 0.7299], ["O", 0.0372, 0.6731, 0.9153], ["O", 0.797, 0.1372, 0.6493], ["O", 0.5107, 0.6608, 0.6928], ["O", 0.9017, 0.0684, 0.834], ["O", 0.7311, 0.3267, 0.846], ["Ga", 0.1506, 0.4754, 0.7361], ["O", 0.1836, 0.3472, 0.9602], ["O", 0.699, 0.8416, 0.6489], ["O", 0.6953, 0.3434, 0.6456], ["Zr", 0.6862, 0.1848, 0.9329], ["Ga", 0.3346, 0.0228, 0.9447], ["O", 0.5056, 0.5361, 0.645], ["O", 0.0916, 0.9528, 0.8102], ["O", 0.4871, 0.5008, 0.9597], ["O", 0.1908, 0.3248, 0.6452], ["Ga", 0.3384, 0.3369, 0.9451], ["O", 0.0264, 0.3681, 0.8118], ["O", 0.7148, 0.6943, 0.7463], ["Ga", 0.5165, 0.2554, 0.7675], ["Zr", 0.1889, 0.1196, 0.8854], ["Ga", 0.8043, 0.3552, 0.7335], ["Ga", 0.8117, 0.4316, 0.8772], ["O", 0.1802, 0.8709, 0.9625], ["O", 0.7609, 0.0617, 0.8953], ["O", 0.6404, 0.2009, 0.7507], ["O", 0.1878, 0.9698, 0.6965], ["O", 0.6959, 0.5417, 0.6868], ["O", 0.5021, 0.1137, 0.6961], ["Zr", 0.3316, 0.4932, 0.6708], ["Ga", 0.0664, 0.243, 0.8267], ["O", 0.8819, 0.6595, 0.9599], ["O", 0.5262, 0.0887, 0.905], ["O", 0.5139, 0.6037, 0.9031], ["O", 0.336, 0.5393, 0.8484], ["O", 0.3045, 0.3129, 0.6924], ["Zr", 0.8065, 0.9604, 0.933], ["Ga", 0.8252, 0.0066, 0.6726], ["O", 0.4985, 0.0458, 0.9607], ["O", 0.998, 0.5406, 0.8624], ["O", 0.9616, 0.9505, 0.9615], ["O", 0.1763, 0.3173, 0.7431], ["Ga", 0.6639, 0.6721, 0.6664], ["O", 0.9993, 0.5189, 0.648], ["Ga", 0.3518, 0.7731, 0.7691], ["O", 0.85, 0.8512, 0.6952], ["Ga", 0.1441, 0.644, 0.8887], ["O", 0.8381, 0.3569, 0.9115], ["O", 0.001, 0.14, 0.6917], ["O", 0.7935, 0.1174, 0.9591], ["Ga", 0.3236, 0.2964, 0.731], ["O", 0.1076, 0.2515, 0.8664], ["O", 0.0078, 0.961, 0.868], ["Ga", 0.6583, 0.1802, 0.667], ["Ga", 0.2116, 0.9653, 0.7355], ["O", 0.4752, 0.8683, 0.7383], ["O", 0.3407, 0.6499, 0.959], ["O", 0.6623, 0.9865, 0.6974], ["Ga", 0.8697, 0.5121, 0.9365], ["O", 0.8175, 0.7965, 0.9144], ["O", 0.5591, 0.8398, 0.8498], ["O", 0.8729, 0.0316, 0.7487], ["O", 0.9999, 0.6549, 0.6908], ["Ga", 0.1707, 0.4984, 0.9447], ["Ga", 0.1633, 0.6549, 0.6707], ["Ga", 0.1631, 0.1674, 0.6671], ["O", 0.9355, 0.6511, 0.7974], ["Ga", 0.3628, 0.7247, 0.837], ["O", 0.2405, 0.2722, 0.8119], ["Ga", 0.3996, 0.4428, 0.8246], ["Ga", 0.5737, 0.3101, 0.8303], ["O", 0.008, 0.0015, 0.6481], ["Zr", 0.0104, 0.8355, 0.9324], ["O", 0.7925, 0.5055, 0.7462], ["O", 0.7077, 0.3474, 0.9589], ["O", 0.3008, 0.1286, 0.6493], ["O", 0.3266, 0.146, 0.7485], ["O", 0.1668, 0.8307, 0.6471]]}, "structure_after_r2scan": {"lattice_angstrom": [[9.567, 5.524, 0.0], [-9.567, 5.524, 0.0], [0.0, 0.0, 46.218]], "sites_fractional": [["Ga", 0.9982, 0.5022, 0.608], ["Ga", 0.1658, 0.8337, 0.6065], ["Ga", 0.0003, 0.0012, 0.6069], ["Ga", 0.1654, 0.3326, 0.6054], ["Ga", 0.3278, 0.664, 0.6065], ["Ga", 0.3292, 0.1624, 0.6093], ["Ga", 0.4986, 0.5024, 0.6058], ["Ga", 0.6687, 0.8363, 0.6083], ["Ga", 0.499, 0.0037, 0.6064], ["Ga", 0.6669, 0.3358, 0.606], ["Ga", 0.8332, 0.6689, 0.6054], ["Ga", 0.8278, 0.1659, 0.6092], ["N", 0.1639, 0.6671, 0.5927], ["N", 0.3309, 0.9999, 0.5928], ["N", 0.1663, 0.1657, 0.5929], ["N", 0.3314, 0.5002, 0.5921], ["N", 0.4992, 0.8333, 0.5948], ["N", 0.4957, 0.3318, 0.5944], ["N", 0.6664, 0.6698, 0.5928], ["N", 0.8336, 0.0028, 0.594], ["N", 0.6669, 0.1685, 0.5926], ["N", 0.8333, 0.5027, 0.5925], ["N", 0.0002, 0.8357, 0.5928], ["N", 0.996, 0.3328, 0.5946], ["Ga", 0.166, 0.6666, 0.5509], ["Ga", 0.3329, 0.0004, 0.551], ["Ga", 0.1671, 0.1662, 0.551], ["Ga", 0.3331, 0.5001, 0.5505], ["Ga", 0.5001, 0.8333, 0.5517], ["Ga", 0.4987, 0.3324, 0.5515], ["Ga", 0.6668, 0.6675, 0.5508], ["Ga", 0.8335, 0.0008, 0.5515], ["Ga", 0.6673, 0.1669, 0.5509], ["Ga", 0.8338, 0.5004, 0.5508], ["Ga", 0.0004, 0.834, 0.5508], ["Ga", 0.9987, 0.333, 0.5517], ["N", 0.0, 0.5, 0.537], ["N", 0.1667, 0.8333, 0.537], ["N", 0.0, 0.0, 0.537], ["N", 0.1667, 0.3333, 0.537], ["N", 0.3333, 0.6667, 0.537], ["N", 0.3333, 0.1667, 0.537], ["N", 0.5, 0.5, 0.537], ["N", 0.6667, 0.8333, 0.537], ["N", 0.5, 0.0, 0.537], ["N", 0.6667, 0.3333, 0.537], ["N", 0.8333, 0.6667, 0.537], ["N", 0.8333, 0.1667, 0.537], ["Ga", 0.0, 0.5, 0.4947], ["Ga", 0.1667, 0.8333, 0.4947], ["Ga", 0.0, 0.0, 0.4947], ["Ga", 0.1667, 0.3333, 0.4947], ["Ga", 0.3333, 0.6667, 0.4947], ["Ga", 0.3333, 0.1667, 0.4947], ["Ga", 0.5, 0.5, 0.4947], ["Ga", 0.6667, 0.8333, 0.4947], ["Ga", 0.5, 0.0, 0.4947], ["Ga", 0.6667, 0.3333, 0.4947], ["Ga", 0.8333, 0.6667, 0.4947], ["Ga", 0.8333, 0.1667, 0.4947], ["N", 0.1667, 0.6667, 0.4808], ["N", 0.3333, 1.0, 0.4808], ["N", 0.1667, 0.1667, 0.4808], ["N", 0.3333, 0.5, 0.4808], ["N", 0.5, 0.8333, 0.4808], ["N", 0.5, 0.3333, 0.4808], ["N", 0.6667, 0.6667, 0.4808], ["N", 0.8333, 1.0, 0.4808], ["N", 0.6667, 0.1667, 0.4808], ["N", 0.8333, 0.5, 0.4808], ["N", 0.0, 0.8333, 0.4808], ["N", 1.0, 0.3333, 0.4808], ["Ga", 0.1667, 0.6667, 0.4385], ["Ga", 0.3333, 1.0, 0.4385], ["Ga", 0.1667, 0.1667, 0.4385], ["Ga", 0.3333, 0.5, 0.4385], ["Ga", 0.5, 0.8333, 0.4385], ["Ga", 0.5, 0.3333, 0.4385], ["Ga", 0.6667, 0.6667, 0.4385], ["Ga", 0.8333, 1.0, 0.4385], ["Ga", 0.6667, 0.1667, 0.4385], ["Ga", 0.8333, 0.5, 0.4385], ["Ga", 0.0, 0.8333, 0.4385], ["Ga", 1.0, 0.3333, 0.4385], ["N", 0.0, 0.5, 0.4246], ["N", 0.1667, 0.8333, 0.4246], ["N", 0.0, 0.0, 0.4246], ["N", 0.1667, 0.3333, 0.4246], ["N", 0.3333, 0.6667, 0.4246], ["N", 0.3333, 0.1667, 0.4246], ["N", 0.5, 0.5, 0.4246], ["N", 0.6667, 0.8333, 0.4246], ["N", 0.5, 0.0, 0.4246], ["N", 0.6667, 0.3333, 0.4246], ["N", 0.8333, 0.6667, 0.4246], ["N", 0.8333, 0.1667, 0.4246], ["Ga", 0.0, 0.5, 0.3823], ["Ga", 0.1667, 0.8333, 0.3823], ["Ga", 0.0, 0.0, 0.3823], ["Ga", 0.1667, 0.3333, 0.3823], ["Ga", 0.3333, 0.6667, 0.3823], ["Ga", 0.3333, 0.1667, 0.3823], ["Ga", 0.5, 0.5, 0.3823], ["Ga", 0.6667, 0.8333, 0.3823], ["Ga", 0.5, 0.0, 0.3823], ["Ga", 0.6667, 0.3333, 0.3823], ["Ga", 0.8333, 0.6667, 0.3823], ["Ga", 0.8333, 0.1667, 0.3823], ["N", 0.1667, 0.6667, 0.3684], ["N", 0.3333, 1.0, 0.3684], ["N", 0.1667, 0.1667, 0.3684], ["N", 0.3333, 0.5, 0.3684], ["N", 0.5, 0.8333, 0.3684], ["N", 0.5, 0.3333, 0.3684], ["N", 0.6667, 0.6667, 0.3684], ["N", 0.8333, 1.0, 0.3684], ["N", 0.6667, 0.1667, 0.3684], ["N", 0.8333, 0.5, 0.3684], ["N", 0.0, 0.8333, 0.3684], ["N", 1.0, 0.3333, 0.3684], ["H", 0.3333, 1.0, 0.3464], ["H", 0.1667, 0.1667, 0.3464], ["H", 0.3333, 0.5, 0.3464], ["H", 0.5, 0.8333, 0.3464], ["H", 0.6667, 0.6667, 0.3464], ["H", 0.6667, 0.1667, 0.3464], ["H", 0.8333, 0.5, 0.3464], ["H", 0.0, 0.8333, 0.3464], ["H", 1.0, 0.3333, 0.3464], ["Ga", 0.0009, 0.4984, 0.0007], ["Ga", 0.1699, 0.8366, 0.0001], ["Ga", 0.9968, 0.9944, 0.9995], ["Ga", 0.1675, 0.3322, 0.0009], ["Ga", 0.3367, 0.6674, 0.0], ["Ga", 0.3356, 0.1668, 0.0003], ["Ga", 0.5022, 0.5016, 1.0], ["Ga", 0.6684, 0.8296, 0.0016], ["Ga", 0.501, 0.0048, 0.0005], ["Ga", 0.6707, 0.3344, 0.9996], ["Ga", 0.8377, 0.6651, 0.9997], ["Ga", 0.829, 0.1609, 0.9994], ["N", 0.1693, 0.6675, 0.0131], ["N", 0.3345, 0.0022, 0.0148], ["N", 0.1656, 0.1637, 0.0129], ["N", 0.3347, 0.5002, 0.0145], ["N", 0.5013, 0.8357, 0.0132], ["N", 0.5031, 0.3345, 0.0131], ["N", 0.67, 0.6626, 0.0143], ["N", 0.8336, 0.999, 0.0142], ["N", 0.6691, 0.1684, 0.0143], ["N", 0.836, 0.4989, 0.0143], ["N", 0.0014, 0.832, 0.0143], ["N", 0.9982, 0.3285, 0.0132], ["Ga", 0.1672, 0.6672, 0.0558], ["Ga", 0.3334, 0.0003, 0.0565], ["Ga", 0.1663, 0.1658, 0.0558], ["Ga", 0.3338, 0.5003, 0.0564], ["Ga", 0.4999, 0.8339, 0.056], ["Ga", 0.5008, 0.3337, 0.0558], ["Ga", 0.6674, 0.6655, 0.0563], ["Ga", 0.8338, 0.0004, 0.0562], ["Ga", 0.6672, 0.1672, 0.0562], ["Ga", 0.8334, 0.5, 0.0562], ["Ga", 0.0, 0.833, 0.0561], ["Ga", 0.9992, 0.3322, 0.0559], ["N", 0.0, 0.5, 0.07], ["N", 0.1667, 0.8333, 0.07], ["N", 0.0, 0.0, 0.07], ["N", 0.1667, 0.3333, 0.07], ["N", 0.3333, 0.6667, 0.07], ["N", 0.3333, 0.1667, 0.07], ["N", 0.5, 0.5, 0.07], ["N", 0.6667, 0.8333, 0.07], ["N", 0.5, 0.0, 0.07], ["N", 0.6667, 0.3333, 0.07], ["N", 0.8333, 0.6667, 0.07], ["N", 0.8333, 0.1667, 0.07], ["Ga", 0.0, 0.5, 0.1124], ["Ga", 0.1667, 0.8333, 0.1124], ["Ga", 0.0, 0.0, 0.1124], ["Ga", 0.1667, 0.3333, 0.1124], ["Ga", 0.3333, 0.6667, 0.1124], ["Ga", 0.3333, 0.1667, 0.1124], ["Ga", 0.5, 0.5, 0.1124], ["Ga", 0.6667, 0.8333, 0.1124], ["Ga", 0.5, 0.0, 0.1124], ["Ga", 0.6667, 0.3333, 0.1124], ["Ga", 0.8333, 0.6667, 0.1124], ["Ga", 0.8333, 0.1667, 0.1124], ["N", 0.1667, 0.6667, 0.1262], ["N", 0.3333, 1.0, 0.1262], ["N", 0.1667, 0.1667, 0.1262], ["N", 0.3333, 0.5, 0.1262], ["N", 0.5, 0.8333, 0.1262], ["N", 0.5, 0.3333, 0.1262], ["N", 0.6667, 0.6667, 0.1262], ["N", 0.8333, 1.0, 0.1262], ["N", 0.6667, 0.1667, 0.1262], ["N", 0.8333, 0.5, 0.1262], ["N", 0.0, 0.8333, 0.1262], ["N", 1.0, 0.3333, 0.1262], ["Ga", 0.1667, 0.6667, 0.1686], ["Ga", 0.3333, 1.0, 0.1686], ["Ga", 0.1667, 0.1667, 0.1686], ["Ga", 0.3333, 0.5, 0.1686], ["Ga", 0.5, 0.8333, 0.1686], ["Ga", 0.5, 0.3333, 0.1686], ["Ga", 0.6667, 0.6667, 0.1686], ["Ga", 0.8333, 1.0, 0.1686], ["Ga", 0.6667, 0.1667, 0.1686], ["Ga", 0.8333, 0.5, 0.1686], ["Ga", 0.0, 0.8333, 0.1686], ["Ga", 1.0, 0.3333, 0.1686], ["N", 0.0, 0.5, 0.1824], ["N", 0.1667, 0.8333, 0.1824], ["N", 0.0, 0.0, 0.1824], ["N", 0.1667, 0.3333, 0.1824], ["N", 0.3333, 0.6667, 0.1824], ["N", 0.3333, 0.1667, 0.1824], ["N", 0.5, 0.5, 0.1824], ["N", 0.6667, 0.8333, 0.1824], ["N", 0.5, 0.0, 0.1824], ["N", 0.6667, 0.3333, 0.1824], ["N", 0.8333, 0.6667, 0.1824], ["N", 0.8333, 0.1667, 0.1824], ["Ga", 0.0, 0.5, 0.2248], ["Ga", 0.1667, 0.8333, 0.2248], ["Ga", 0.0, 0.0, 0.2248], ["Ga", 0.1667, 0.3333, 0.2248], ["Ga", 0.3333, 0.6667, 0.2248], ["Ga", 0.3333, 0.1667, 0.2248], ["Ga", 0.5, 0.5, 0.2248], ["Ga", 0.6667, 0.8333, 0.2248], ["Ga", 0.5, 0.0, 0.2248], ["Ga", 0.6667, 0.3333, 0.2248], ["Ga", 0.8333, 0.6667, 0.2248], ["Ga", 0.8333, 0.1667, 0.2248], ["N", 0.1667, 0.6667, 0.2386], ["N", 0.3333, 1.0, 0.2386], ["N", 0.1667, 0.1667, 0.2386], ["N", 0.3333, 0.5, 0.2386], ["N", 0.5, 0.8333, 0.2386], ["N", 0.5, 0.3333, 0.2386], ["N", 0.6667, 0.6667, 0.2386], ["N", 0.8333, 1.0, 0.2386], ["N", 0.6667, 0.1667, 0.2386], ["N", 0.8333, 0.5, 0.2386], ["N", 0.0, 0.8333, 0.2386], ["N", 1.0, 0.3333, 0.2386], ["H", 0.3333, 1.0, 0.2607], ["H", 0.1667, 0.1667, 0.2607], ["H", 0.3333, 0.5, 0.2607], ["H", 0.5, 0.8333, 0.2607], ["H", 0.6667, 0.6667, 0.2607], ["H", 0.6667, 0.1667, 0.2607], ["H", 0.8333, 0.5, 0.2607], ["H", 0.0, 0.8333, 0.2607], ["H", 1.0, 0.3333, 0.2607], ["O", 0.285, 0.1128, 0.8562], ["Zr", 0.9966, 0.8248, 0.6733], ["O", 0.5373, 0.5898, 0.8035], ["O", 0.1884, 0.9925, 0.9149], ["Ga", 0.831, 0.4944, 0.6693], ["Ga", 0.3262, 0.4853, 0.8867], ["Zr", 0.9913, 0.5324, 0.8202], ["O", 0.7262, 0.7532, 0.852], ["Ga", 0.6575, 0.5362, 0.7242], ["O", 0.4967, 0.4054, 0.7439], ["O", 0.7758, 0.3349, 0.6941], ["Ga", 0.0651, 0.8286, 0.7846], ["O", 0.6389, 0.4091, 0.7926], ["Zr", 0.5184, 0.9249, 0.8874], ["O", 0.8358, 0.6819, 0.6456], ["O", 0.304, 0.3259, 0.9059], ["Ga", 0.3401, 0.9955, 0.6697], ["Ga", 0.8509, 0.8764, 0.7354], ["Ga", 0.9129, 0.1121, 0.8753], ["Ga", 0.6094, 0.7714, 0.8205], ["O", 0.2848, 0.6239, 0.6453], ["O", 0.1761, 0.693, 0.8223], ["O", 0.6659, 0.8003, 0.963], ["O", 0.3427, 0.1861, 0.9595], ["O", 0.9505, 0.3419, 0.7383], ["O", 0.781, 0.8215, 0.8004], ["O", 0.324, 0.82, 0.6858], ["O", 0.7388, 0.5378, 0.8981], ["Ga", 0.5689, 0.0566, 0.7246], ["Ga", 0.2546, 0.1214, 0.8181], ["O", 0.9802, 0.1004, 0.9125], ["O", 0.308, 0.7778, 0.8768], ["O", 0.4964, 0.0384, 0.6449], ["O", 0.4327, 0.1766, 0.8042], ["O", 0.2359, 0.8742, 0.7671], ["O", 0.5682, 0.8568, 0.9212], ["O", 0.0137, 0.8763, 0.7491], ["Ga", 0.5093, 0.6784, 0.9411], ["O", 0.2008, 0.603, 0.7628], ["O", 0.489, 0.4022, 0.8492], ["O", 0.4429, 0.7777, 0.801], ["O", 0.1946, 0.5326, 0.6974], ["Zr", 0.7228, 0.6143, 0.7839], ["O", 0.1963, 0.5237, 0.9063], ["Ga", 0.4782, 0.8121, 0.6992], ["O", 0.0109, 0.4879, 0.9604], ["Ga", 0.9025, 0.9159, 0.8317], ["Ga", 0.6902, 0.6664, 0.8873], ["Ga", 0.9805, 0.1909, 0.7291], ["O", 0.0264, 0.668, 0.9166], ["O", 0.7895, 0.1378, 0.6491], ["O", 0.5032, 0.6621, 0.6929], ["O", 0.8897, 0.086, 0.8336], ["O", 0.7433, 0.3635, 0.8428], ["Ga", 0.1422, 0.4767, 0.7352], ["O", 0.1841, 0.3481, 0.9603], ["O", 0.6952, 0.8432, 0.6487], ["O", 0.6909, 0.3465, 0.6452], ["Zr", 0.6742, 0.1804, 0.9337], ["Ga", 0.3389, 0.0268, 0.9407], ["O", 0.5004, 0.539, 0.6449], ["O", 0.0814, 0.9641, 0.8102], ["O", 0.4856, 0.5031, 0.9595], ["O", 0.1862, 0.3256, 0.6448], ["Ga", 0.3393, 0.3391, 0.9445], ["O", 0.0173, 0.3791, 0.8106], ["O", 0.7052, 0.6988, 0.746], ["Ga", 0.5066, 0.2589, 0.7669], ["Zr", 0.1708, 0.1244, 0.8859], ["Ga", 0.7965, 0.3611, 0.7332], ["Ga", 0.804, 0.4432, 0.878], ["O", 0.1854, 0.8751, 0.9611], ["O", 0.7412, 0.0753, 0.8957], ["O", 0.6315, 0.2059, 0.7502], ["O", 0.1802, 0.9705, 0.6968], ["O", 0.6885, 0.5434, 0.6867], ["O", 0.4958, 0.1159, 0.6957], ["Zr", 0.3255, 0.4945, 0.6704], ["Ga", 0.0596, 0.257, 0.8263], ["O", 0.8767, 0.6577, 0.9607], ["O", 0.4885, 0.0745, 0.9093], ["O", 0.5054, 0.6083, 0.903], ["O", 0.3309, 0.5475, 0.8487], ["O", 0.2969, 0.3124, 0.6919], ["Zr", 0.8014, 0.9651, 0.9326], ["Ga", 0.8146, 0.0076, 0.6728], ["O", 0.4982, 0.0502, 0.9622], ["O", 0.9914, 0.5414, 0.8645], ["O", 0.9584, 0.9557, 0.9606], ["O", 0.1664, 0.3177, 0.7422], ["Ga", 0.6583, 0.6742, 0.6665], ["O", 0.9941, 0.5215, 0.6475], ["Ga", 0.3418, 0.7775, 0.7687], ["O", 0.8418, 0.8505, 0.6949], ["Ga", 0.1357, 0.6429, 0.8901], ["O", 0.8191, 0.3578, 0.9116], ["O", 0.9918, 0.1397, 0.6911], ["O", 0.787, 0.12, 0.9593], ["Ga", 0.3138, 0.2966, 0.7304], ["O", 0.0989, 0.2664, 0.8661], ["O", 0.9922, 0.9764, 0.8671], ["Ga", 0.6517, 0.1837, 0.6666], ["Ga", 0.201, 0.9657, 0.7358], ["O", 0.4663, 0.8736, 0.7384], ["O", 0.3381, 0.6515, 0.9592], ["O", 0.6543, 0.9863, 0.6976], ["Ga", 0.8679, 0.5081, 0.9388], ["O", 0.8189, 0.8066, 0.9136], ["O", 0.5437, 0.8495, 0.8498], ["O", 0.8612, 0.0344, 0.7477], ["O", 0.9938, 0.6567, 0.6905], ["Ga", 0.1695, 0.498, 0.9454], ["Ga", 0.1566, 0.6557, 0.6705], ["Ga", 0.1575, 0.1679, 0.6665], ["O", 0.9223, 0.6597, 0.7985], ["Ga", 0.3452, 0.727, 0.8367], ["O", 0.2323, 0.2818, 0.8118], ["Ga", 0.3923, 0.4505, 0.8245], ["Ga", 0.5726, 0.3257, 0.8285], ["O", 0.0061, 0.0009, 0.6477], ["Zr", 0.0046, 0.8321, 0.9333], ["O", 0.786, 0.5126, 0.7458], ["O", 0.7064, 0.347, 0.9598], ["O", 0.296, 0.1291, 0.649], ["O", 0.3178, 0.1475, 0.7483], ["O", 0.1623, 0.832, 0.647]]}, "definitions": "The barrier for holes is the channel's valence edge less the insulator's, and that for electrons is the insulator's conduction edge less the channel's. By our own rule, the glass's valence edge passes over one filled level for every 20 anions, which in oxides usually puts it 0.2 to 0.7 eV under the highest, and with nitrogen can put it further. Its conduction edge passes over up to as many empty levels that are spread over fewer than ten atoms.", "run_times": ["r²SCAN and HSE06 on the channel's crystal (4 atoms): 11 s on 16 vCPUs (Intel Xeon).", "melt, quench and vibrations of the glass with PET-MAD, 6 runs (117 atoms): 2,547 to 2,969 s each on 4 vCPUs (AMD EPYC).", "r²SCAN relaxation of the glass in the DFT code, 6 runs (117 atoms): 190 to 483 s each on 16 vCPUs (AMD EPYC, Intel Xeon).", "levels of the glass in the DFT code, once with HSE06 and twice with dielectric-dependent PBE0, 6 runs (117 atoms): 322 to 690 s each on 16 vCPUs (AMD EPYC, Intel Xeon).", "melt and quench of the insulator on the channel with PET-MAD, 10 runs (294 atoms): 1,564 to 2,361 s each on 16 vCPUs (AMD EPYC).", "r²SCAN relaxation of the stack in the DFT code, 10 runs (384 atoms): 300 to 1,093 s each on 16 vCPUs (AMD EPYC, Intel Xeon)."]}